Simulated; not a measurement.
{"formula": "FeVO4", "space_group": "Cmcm", "property": "electronic permittivity and Born charges", "method": {"name": "HSE06 perturbation theory, with the ions held, on the structure from r²SCAN+U (U = 2.5 eV on Fe and 1 eV on V), in its magnetic order", "program": "dft", "known_error": "In our tests of HSE06 on 15 magnetic insulators, beside four in which it gave no value or didn't finish, the electronic permittivity was typically 6% from the measured one, and no crystal's mean error was much over 10%, except in two compounds of Eu, whose values were 20 and 51% too high."}, "notes": ["The indices and the reflectance, at normal incidence, hold well below the gap and above the vibrations, and the polarisability is by Clausius and Mossotti's relation. A single permittivity is a mean over directions, and the single index and the reflectance follow from the mean electronic permittivity. The principal indices are listed lowest first, and the birefringence is their spread.", "Tensors have x along a and y in the plane of a and b, and a Born tensor is that of the atom at its site's listed position, with a row for each direction of the field. An element's sites are numbered in the structure's order.", "The structure's stability wasn't tested in HSE06.", "The remaining notes are on the crystal's structure and ground state.", "In our tests on oxides, the gap in r²SCAN with a U missed measured ones by 0.5 eV on average, and was about as often too wide as too narrow.", "r²SCAN+U can choose the wrong magnetic order, or give one to a crystal that really has none."], "values": {"electronic_permittivity": 4.74, "refractive_index": 2.18, "principal_refractive_indices": [2.14, 2.195, 2.196], "birefringence": 0.056, "reflectance_below_the_gap": 0.137, "electronic_polarisability_Å3_per_formula_unit": 9.49, "electronic_permittivity_tensor": [[4.82, 0, 0], [0, 4.82, 0], [0, 0, 4.58]], "born_charges_e": [{"site": "Fe", "mean": 4.39, "tensor": [[4.29, 0, 0], [0, 4.56, -1.48], [0, 1.27, 4.32]]}, {"site": "V", "mean": 4.49, "tensor": [[5.0, 0, 0], [0, 4.57, 0], [0, 0, 3.9]]}, {"site": "O1", "mean": -1.89, "tensor": [[-0.75, 0, 0], [0, -2.76, -1.24], [0, -1.72, -2.16]]}, {"site": "O2", "mean": -2.55, "tensor": [[-3.9, 1.46, 0], [1.67, -1.8, 0], [0, 0, -1.95]]}]}, "structure": {"cell": {"a": 5.606, "b": 8.255, "c": 6.191}, "sites": [["Fe", "4a", 0, 0, 0], ["V", "4c", 0, 0.3573, 0.25], ["O", "8f", 0, 0.2382, 0.0341], ["O", "8g", 0.2363, 0.977, 0.25]], "relaxed_in": "r²SCAN+U (U = 2.5 eV on Fe and 1 eV on V)", "starting_structure": "a measured one from the Crystallography Open Database"}, "ground_state": {"method": "r²SCAN+U", "program": "dft", "energy_above_hull_meV_per_atom": 4, "magnetic_order": "antiferromagnetic"}, "run_times": {"this_property": ["HSE06 single point (24 atoms, 24 k-points, spin-polarised): 34 s on 16 vCPUs (AMD EPYC).", "HSE06 DFPT permittivity and Born charges with their ground state (24 atoms, 24 k-points, spin-polarised): 15 min on 32 vCPUs (AMD EPYC).", "Together these used 8.0 vCPU-hours."]}}